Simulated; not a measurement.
{"formula": "ZnO0.933Te0.067", "space_group": "F-43m", "property": "random alloy", "of": {"alloy": "ZnO1-xTex", "x": 0.067}, "method": {"name": "r²SCAN on a special quasirandom cell of 90 atoms, at 0 K and without the entropy of mixing; the gap is HSE06's without spin–orbit coupling, self-consistent on one k-point, plus what a dense mesh adds in the end members, and with degenerate band edges averaged", "program": "The DFT code, and icet 4.0 for the arrangement", "known_error": "In our tests on 31 oxides and halides of Zn, Cd, Ga, In, Ge, Sn or Sb, HSE06's gap was nearly always narrower than the measured one, by 0.55 eV on average."}, "notes": ["Among measured and predicted phases the hull is of ZnO (P6_3mc) and ZnTe (F-43m), and lies 9 meV per atom below the end members in this structure, from which the mixing energy is taken.", "In our tests two codes' mixing energies differed by up to 1.3 meV per atom, which here would be 0.04 eV in the interaction parameter.", "The cell holds only 3 Te atoms, so it is a rough stand-in for a random alloy.", "The distances are means over each shared site's 4 nearest atoms.", "The formation energy is relative to hcp Zn, O₂ molecules and trigonal Te.", "Coordinates of k are in the reciprocal axes of the conventional cell."], "structure": {"cell": {"a": 4.644}, "sites": [["Zn", "4a", 0, 0, 0], [{"O": 0.933, "Te": 0.067}, "4c", 0.25, 0.25, 0.25]], "relaxed_in": "r²SCAN", "starting_structure": "one between the relaxed ZnO and ZnTe, both begun in the structure of ZnO, which is a calculated one from the Materials Project"}, "values": {"band_gap_eV": 1.09, "band_gap_with_spin_orbit_eV": null, "gap_type": null, "bowing_at_this_x_eV": null, "end_members_gaps_in_this_structure_eV": {"ZnO": 2.41, "ZnTe": 2.24}, "mixing_energy_meV_per_atom": 75.2, "interaction_parameter_eV_per_shared_site": 2.417, "formation_energy_eV_per_atom": -1.482, "density_g_per_cm3": 5.89, "volume_Å3_per_atom": 12.52, "volume_above_vegards_law_percent": -0.8, "mean_nearest_neighbour_distances_Å": {"Zn–O": 1.99, "Zn–Te": 2.49}}, "ground_state": {"method": "r²SCAN", "program": "dft", "energy_above_hull_meV_per_atom": 84}, "notes_on_the_results": {"notes": ["The valence top has only 6% of its weight near k = (0.11, 0.11, 0.11). So the gap is neither direct nor indirect, and may be that of an impurity level within ZnO's gap.", "The gap with spin–orbit coupling has no value, since the valence top's levels lie 0.47 eV apart in this cell, and the coupling moves them differently. Taken as it stands, the coupling's change of −0.22 eV would give 0.87 eV.", "The bowing has no value, since a band edge is unlike the end members'. Taken as they stand, the gaps would give 22.46 eV.", "That figure is of the gap from near k = (0.11, 0.11, 0.11) to Γ, which is 2.50 eV in ZnO and 2.36 in ZnTe.", "The structure is the supercell's average, in ZnO's symmetry, and the atoms lie up to 0.64 Å from its sites. A learned potential took the relaxation's first steps, and DFT finished it."]}, "run_times": {"this_property": ["r²SCAN single point, 2 runs (2 atoms): 5 s (12×12×12 k-mesh) and 6 s (7×7×7 k-mesh, spin-polarised) on 4 vCPUs (AMD EPYC).", "r²SCAN relaxation (2 atoms, 7×7×7 k-mesh, 4 steps): 5 s on 4 vCPUs (AMD EPYC).", "r²SCAN single point with band energies, 2 runs (2 atoms, 7×7×7 k-mesh): 4 s (bands at 2 k-points) and 5 s (bands at 96 k-points) on 4 vCPUs (AMD EPYC).", "The learned potential PET-MAD, first guess at the structure, which DFT may not use (2 atoms): 11 s on 4 vCPUs (AMD EPYC).", "r²SCAN single point, 4 runs (2 atoms): from 5 s (6×6×6 k-mesh, spin-polarised) to 8 s (360 k-points) on 4 vCPUs (AMD EPYC), summing to 24 s.", "r²SCAN relaxation (2 atoms, 6×6×6 k-mesh, 4 steps): 6 s on 4 vCPUs (AMD EPYC).", "r²SCAN relaxation (90 atoms, 2×2×2 k-mesh, 4 steps): 54 s on 16 vCPUs (AMD EPYC).", "r²SCAN single point with band energies, 4 runs (2 atoms): from 5 s (6×6×6 k-mesh, bands at 45 k-points) to 6 s (45 k-points, bands at 4 k-points) on 4 vCPUs (AMD EPYC), summing to 21 s.", "r²SCAN single point with band energies (90 atoms, 1 k-point, bands at 5 k-points): 22 s on 16 vCPUs (AMD EPYC).", "The learned potential PET-MAD, relaxations of the shaken end members, with the choice of their supercell (90 atoms): 64 s on 4 vCPUs (AMD EPYC).", "HSE06 single point with band energies, 4 runs (2 atoms, bands at 4 k-points): from 5 s (45 k-points) to 9 s (6×6×6 k-mesh) on 16 vCPUs (AMD EPYC), summing to 28 s.", "icet and the learned potential PET-MAD, search for a special quasirandom structure, and its relaxation to start DFT from (90 atoms): 65 s on 4 vCPUs (AMD EPYC).", "r²SCAN+SOC single point with band energies, 2 runs (2 atoms, 45 k-points, bands at 4 k-points): 6 to 9 s each on 4 vCPUs (AMD EPYC).", "r²SCAN+SOC single point with band energies (90 atoms, 1 k-point, bands at 2 k-points): 59 s on 16 vCPUs (AMD EPYC).", "HSE06 single point with unfolded bands (90 atoms, 1 k-point, bands at 2 k-points): 12 min on 16 vCPUs (AMD EPYC).", "Together these used 4.2 vCPU-hours.", "Its runs, timed or not, include those on its pure end members."]}}